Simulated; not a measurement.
{"step": "RhHF5* + H* → RhF5* + H2*", "face": "RhAl(110)", "about": "Part of a network of reactions for the thermal atomic layer deposition of RhAl on itself. The slab was cut from the crystal at rev-vdW-DF2's lattice (a = 2.990 Å), and is 6.4 Å thick, with its lowest 50% of atoms held and Al and Rh outermost. In rev-vdW-DF2 it had the lowest surface energy of 8 endings of 5 low-index faces that aren't polar, each in its smallest cell, at chemical potentials midway between those of the film's equilibria with its two neighbouring solids. In rev-vdW-DF2's tests of this slab with Cl, CO and an adatom, a finer k-mesh than the energies' moved an energy of adsorption by up to 0.04 eV (2.3%), a wider cell (where the site was the same) by 0.009 eV (0.5%), and more held layers by 0.06 eV (3.7%), where the percentages are of those energies' mean size.", "method": "Plane-wave PAW DFT in our DFT code. rev-vdW-DF2 made the structures and vibrations, from starts that learned potentials proposed, and r²SCAN+rVV10, optB88-vdW and RPBE are single points on those structures. optB88-vdW is close kin to rev-vdW-DF2, so their agreement shows little, and RPBE has no dispersion, so it binds large fragments too weakly. A star marks what is adsorbed. Each fragment is alone in its cell on a clean face, where a film that grows is crowded and rough. Energies are electronic, with no zero-point energy unless they say so. The slab is Al32Rh32, with its lowest 32 atoms held, in a cell of 1.01 nm² by 22.5 Å, with a dipole correction. Its k-mesh is 2×2 shifted for structures and 3×3 for energies, which are extrapolated from a Gaussian smearing of 0.2 eV. Each energy had a search for lower electronic states. rev-vdW-DF2's also tested for a magnet, and the other methods have spin only where it found one. Reactants and products are each at their lowest found, and apart, from runs that aren't among those timed here. For a metal complex that any cycle doses, a whole silane, H2, O2, O3 and N2O, that is only among the forms in which it lands from the gas.", "search": "The learned potential PET-MAD began 36 scans and 80 guesses with the bonds half made, and refined the lowest.", "known_errors": ["Against 9 binding energies of H, O and small molecules on Ru, Rh and Ir, derived from measurements, the mean absolute error was 0.33 eV (29% of the mean size) in rev-vdW-DF2, 0.49 (43%) in r²SCAN+rVV10, 0.33 (29%) in optB88-vdW and 0.29 (25%) in RPBE. In rev-vdW-DF2, all of them were too strong. RPBE's error is mostly that of NH₃ and two alkanes, which it binds too weakly or not at all. In rev-vdW-DF2, 7 differences between them of over 0.2 eV (0.61 on average) were 25% off, and 100% had the right sign. So rev-vdW-DF2 missed our pass mark (0.2 eV and 25%, with differences under 50% off and 85% right in sign). Trends between faces are barely tested. No measured case had a halogen, a precursor or a large ligand, or was on Mo or a compound.", "In all 26 whole reactions that were checked against tabulated enthalpies (of metal halides, carbonyls and RuO₄), all four methods put the way from the gaseous precursor to the film too far uphill, by a mean 1.6 to 1.9 eV a molecule (47% to 57% of the mean size). Their spread doesn't show this error, and how it's shared among the steps is unknown.", "A random 162 steps were searched again on PET-MAD alone, about three times as hard and from another seed. In rev-vdW-DF2 its top was over 0.1 eV lower (about 14% of a typical barrier) in 24, and that much higher in 11. Only 10 of the lower ones were converged saddles that lead to the products, and those were at most 0.5 eV lower.", "As a test of the program alone, VASP made r²SCAN+rVV10 single points on the same structures for 1099 steps of smaller fragments without spin. Its barriers differed from our DFT code's by a mean 0.004 eV (0.6% of their mean size), and by at most 0.03."], "outcome": "Its barrier is unknown, which doesn't show that the step is slow. The search with the potential found no path from these reactants to these products.", "reaction_energy_eV": {"rev-vdW-DF2": -1.2, "r²SCAN+rVV10": -1.55, "optB88-vdW": -1.24, "RPBE": -1.34, "range": "0.35 eV, 26% of their mean size (0.35 eV without RPBE)", "signs": "agree"}, "doubts": ["Some of these results are doubtful; see the notes after them."], "notes_on_the_results": {"doubts": ["RhHF5* moves an atom of the slab by 1.02 Å, so it doesn't simply lie on the face as that was cut."]}, "run_times": ["a search for a fragment's poses with the learned potential PET-MAD (71 atoms): 582 s on 16 vCPUs (AMD EPYC).", "a search for a step's saddles with the learned potential PET-MAD (72 atoms): 1,383 s on 16 vCPUs (AMD EPYC)."]}